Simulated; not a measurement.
{"formula": "ScMgPtZn", "space_group": "F-43m", "property": "plasma frequency and Fermi velocity", "method": {"name": "r²SCAN", "program": "The DFT code and BoltzTraP2 26.3.1", "known_error": "In our tests on 28 metals, its plasma frequencies missed the measured ones by 13% in the median and were mostly too high, most of all in the magnets Fe and FeSn, at 1.7 and 2.6 times the measured."}, "notes": ["BoltzTraP2 interpolated the bands from 104 irreducible k-points. The sums over the Fermi surface are at 300 K, without spin–orbit coupling. The plasma frequency is Drude's, unscreened. All electrons are taken to have one mean free path λ, which isn't calculated. Correlations that make electrons heavier are left out."], "values": {"plasma_frequency_eV": 5.96, "rms_fermi_velocity_1e5_m_per_s": 6.97, "resistivity_times_mean_free_path_1e-16_ohm_m2": 9.87}, "structure": {"cell": {"a": 6.473}, "sites": [["Sc", "4a", 0, 0, 0], ["Mg", "4b", 0.5, 0.5, 0.5], ["Pt", "4c", 0.25, 0.25, 0.25], ["Zn", "4d", 0.75, 0.75, 0.75]], "relaxed_in": "r²SCAN", "starting_structure": "a calculated one from the Open Quantum Materials Database"}, "ground_state": {"method": "r²SCAN", "program": "dft", "energy_above_hull_meV_per_atom": 32, "magnetic_order": "none"}, "notes_on_the_results": {"notes": ["On their own k-mesh, these sums have 0.47 states per eV and atom at the Fermi level."]}, "run_times": {"this_property": ["r²SCAN single point with band energies, 3 runs (4 atoms, 9×9×9 k-mesh): from 7 s (bands at 47 k-points) to 16 s (bands at 320 k-points) on 4 vCPUs (AMD EPYC), summing to 32 s.", "BoltzTraP2, band interpolation and Boltzmann transport, 2 runs (4 atoms, 4 bands): 9 s (47 irreducible k-points) and 10 s (104 irreducible k-points) on 4 vCPUs (AMD EPYC).", "Together these used 3.4 vCPU-minutes."]}}